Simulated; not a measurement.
{"material": "amorphous SiO₂/largely crystalline HfO₂ with an oxide layer of 50% W and 50% Yb, at 10.9×10¹⁴ cations/cm²", "family": "thinner and thicker dipole layers between amorphous silica and largely crystalline hafnia", "design": {"dopant": "Yb", "codopant": "W", "share": 50, "cations": 12}, "added_cations_1e14_per_cm2": {"W": 5.44, "Yb": 5.44}, "method": "Learned potentials made this structure. NEP89 quenched the two films, and PET-MAD relaxed them, and then, with every mass set to 25 u, melted the middle of the stack at 5000 K, held it at 3200 K for 4.5 ps, cooled it to 1400 K in 9 ps and then to 100 K, and relaxed it. r²SCAN in VASP at 420 eV (PAW, Γ point, dipole correction) then relaxed it for up to 12 steps, towards 0.12 eV/Å. Atoms tagged 0 stayed where the potentials put them, and those tagged 2 moved as one body. A threshold shift is the vacuum step of a blank, which is the same stack with a layer of HfO₂, less this stack's. The learned potential is poor for open 4f shells, so it melted Lu in place of Yb, and only the DFT relaxation tells the two apart. There Yb is trivalent, with its 4f electrons held in the core, so their levels are left out of the gap. Our DFT code has no PAW file of Eu, Gd or Yb with 4f in the core, so VASP calculated these cells. The undoped ones are our DFT code's. The blank's layer has as many cations as this one. What HSE06 adds to the blank is taken from a blank with eight. No cell was tested for whether bonds still join the silica to the hafnia.", "check_against_measurements": "At this dose the method failed its check. With La, Al and Y, mean shifts from the blank were 0.37 V off, where predicting no shift gives 0.29, though the three came out in the measured order. From the stack with no layer, which wasn't the check's zero, they were 0.20 V off. The measured values were interpolated or scaled from other doses, and the other elements and quantities are unchecked at this one. No measured shift was compared for W. No measured shift was compared for Yb.", "limits": "There is no silicon channel, gate metal or fixed charge, and the layer was put at the interface by hand. The potentials have no explicit long-range electrostatics. PET-MAD's energies favour large dipoles more than r²SCAN's do, so it probably exaggerates differences between layers. The slab's free faces can set its gap. The melt's height is fixed by an assumed volume for each oxide, which the added thickness mostly repeats.", "note": "This is one small glass. Its step scatters from glass to glass by 0.6 to 1.2 V, depending on the layer, so only the mean of many is a prediction. A state's shares are of its weight inside VASP's PAW spheres, and another division would give other shares.", "zero_of_the_shifts": "The blank only adds HfO₂ to HfO₂, which should shift nothing, yet its vacuum step lies 0.41 ± 0.05 V from that of the stack with no layer, for an unknown cause. So the zero of these shifts is unsure by about that much, and those from the blank were mostly more negative than the measured ones. This layer's mean shift is negative from the blank and positive from the stack with no layer, so the calculation doesn't show which way it moves a threshold.", "threshold_shift_of_all_cells_V": {"mean": -0.281, "standard_error": 0.092, "cells": 128, "mean_from_the_stack_with_no_layer": 0.129}, "r2SCAN": {"vacuum_step_hafnia_less_silica_eV": -1.254, "slab_gap_eV": 2.777, "highest_filled_state_shares": {"O": 0.95, "Si": 0.0, "Hf": 0.05, "W": 0.0, "Yb": 0.0}, "lowest_empty_state_shares": {"O": 0.21, "Si": 0.0, "Hf": 0.05, "W": 0.72, "Yb": 0.02}, "threshold_shift_V": -0.791, "largest_force_left_eV_per_angstrom": 0.208, "dopants": {"W": {"effective_coordination_number": 4.52, "oxygen_bond_angstrom": 1.839, "share_of_its_oxygens_on_Si": 0.32, "share_of_its_oxygens_on_Hf": 0.32}, "Yb": {"effective_coordination_number": 5.06, "oxygen_bond_angstrom": 2.191, "share_of_its_oxygens_on_Si": 0.3, "share_of_its_oxygens_on_Hf": 0.41}}, "Si_O_Si_bridges": 41, "oxygens_on_one_Si": 14, "O_O_bonds": 0}, "structure_from_the_learned_potentials": {"cell_angstrom": [10.5, 10.5, 32.0], "elements": "O O O O Si O O Si O O O Si O O Si O O Si O O O O O O O O O O Si O Si O Si O O Si O Si O O O O Si O Si O O Si O O Si Si Si O O Si O O O O O Si Si O Si Si O Si Si Si O O O O O O O O O O Hf Hf Hf Hf Hf O Hf O O Hf Hf O O O O O O O O Hf O O O Hf Hf O Hf O O Hf Hf O Hf O O Hf O O O O O O Hf O O Hf Hf Hf O O Hf Hf Hf O Hf O O O O O O O O O W O O O Yb O W O O W Yb W W O O O O O O O Yb W O Yb Yb O O O O O O Yb O O O O O O O", "tags": "010000101011000010001100101101100111011101101010101010001111111000110110212121212221211122121222221122121221111222212111122112112111222211111221111111111111111111111111111111111111111", "positions_angstrom": [[1.927, 1.31, 7.852], [8.884, 6.524, 12.834], [3.949, 4.829, 6.081], [0.362, 1.265, 5.731], [1.901, 1.433, 6.219], [4.692, 8.739, 5.597], [6.784, 7.585, 14.072], [2.369, 4.428, 6.211], [0.669, 1.867, 12.468], [0.579, 6.617, 7.655], [0.137, 1.675, 14.904], [6.528, 6.994, 10.277], [9.398, 4.539, 7.432], [5.057, 4.369, 8.282], [8.849, 8.543, 6.277], [2.846, 0.21, 5.705], [9.3, 10.324, 11.437], [0.757, 1.27, 8.969], [10.086, 7.746, 5.556], [2.122, 8.178, 6.076], [7.853, 10.001, 14.259], [7.099, 4.946, 13.85], [7.41, 8.107, 5.644], [7.438, 3.297, 8.657], [5.573, 3.411, 10.647], [5.612, 6.641, 6.891], [5.254, 7.856, 9.717], [0.942, 9.106, 12.185], [5.364, 5.053, 6.851], [8.642, 2.66, 13.612], [4.42, 2.945, 11.707], [6.166, 9.104, 7.715], [8.04, 3.655, 7.18], [2.964, 2.622, 10.985], [9.927, 5.806, 9.478], [9.341, 7.393, 9.254], [9.86, 1.13, 8.164], [9.945, 6.224, 14.03], [4.957, 1.454, 12.128], [0.653, 2.667, 9.883], [2.357, 2.89, 5.658], [7.986, 7.669, 10.133], [7.268, 6.376, 13.111], [6.804, 4.389, 6.37], [1.408, 2.84, 11.319], [1.598, 4.3, 7.667], [3.401, 9.843, 11.739], [5.981, 8.136, 6.407], [5.934, 9.567, 12.425], [1.528, 5.65, 5.456], [4.88, 10.454, 11.535], [9.491, 1.085, 6.577], [6.215, 4.098, 9.365], [8.904, 10.156, 6.125], [3.611, 9.394, 7.903], [0.962, 7.053, 6.138], [4.312, 2.22, 17.891], [10.465, 8.319, 9.92], [6.324, 6.557, 11.83], [1.056, 0.112, 10.022], [6.782, 5.582, 9.563], [6.562, 9.177, 13.876], [2.485, 8.737, 12.47], [8.875, 8.168, 7.851], [4.966, 9.235, 8.794], [0.256, 5.11, 8.17], [0.3, 3.372, 17.467], [7.626, 3.57, 14.51], [3.306, 9.262, 6.304], [0.097, 9.597, 10.873], [5.136, 10.411, 9.914], [8.444, 2.309, 6.357], [2.507, 6.564, 26.482], [2.472, 0.24, 22.945], [2.503, 1.314, 26.484], [3.775, 0.456, 20.782], [6.005, 9.004, 26.54], [8.685, 1.662, 18.273], [4.252, 1.354, 24.53], [7.897, 5.679, 21.13], [9.506, 5.193, 25.01], [4.255, 2.607, 26.114], [0.756, 7.856, 26.112], [2.56, 4.12, 21.01], [7.754, 7.857, 26.112], [9.472, 2.675, 22.789], [0.796, 6.68, 22.37], [0.434, 2.863, 20.757], [7.754, 1.357, 24.529], [0.755, 2.606, 26.113], [0.712, 1.636, 22.473], [2.506, 9.004, 26.544], [0.788, 0.283, 20.916], [0.757, 4.078, 24.724], [0.751, 1.355, 24.528], [2.506, 3.755, 26.542], [9.504, 6.561, 26.482], [7.752, 6.606, 24.527], [4.145, 4.052, 12.806], [2.4, 9.479, 21.288], [6.003, 6.563, 26.482], [9.505, 3.752, 26.535], [0.695, 5.412, 20.696], [2.508, 10.443, 25.015], [7.718, 10.34, 18.737], [6.005, 1.314, 26.484], [6.005, 5.193, 25.011], [9.087, 7.807, 22.224], [9.852, 5.329, 22.883], [9.327, 4.14, 21.373], [4.156, 1.539, 22.382], [7.755, 9.329, 24.724], [6.005, 10.443, 25.014], [9.506, 9.001, 26.535], [6.006, 3.755, 26.539], [7.818, 1.462, 22.398], [4.253, 6.604, 24.525], [9.883, 9.728, 18.974], [5.742, 5.226, 22.795], [2.424, 5.432, 22.795], [9.084, 6.838, 15.341], [4.255, 4.077, 24.725], [4.255, 7.855, 26.112], [9.51, 0.094, 22.831], [3.942, 5.513, 20.77], [7.756, 2.607, 26.113], [9.611, 9.455, 21.058], [5.936, 4.603, 20.828], [4.255, 9.327, 24.725], [0.738, 8.19, 20.851], [0.548, 5.004, 18.617], [4.362, 6.7, 22.382], [9.507, 10.442, 25.012], [0.759, 9.329, 24.726], [2.506, 5.192, 25.012], [7.755, 4.079, 24.723], [1.518, 6.446, 17.812], [9.067, 4.134, 19.168], [5.99, 0.697, 22.773], [2.721, 7.921, 22.47], [5.867, 10.256, 18.658], [9.505, 1.31, 26.485], [0.754, 6.604, 24.528], [6.682, 2.064, 17.197], [9.204, 7.906, 16.795], [7.752, 8.648, 20.231], [6.546, 4.156, 18.762], [4.541, 3.109, 21.148], [1.318, 8.406, 18.38], [1.184, 4.159, 12.298], [0.419, 3.157, 13.973], [1.87, 0.979, 18.028], [6.324, 2.643, 14.774], [3.708, 8.68, 15.366], [9.295, 0.619, 13.326], [5.028, 2.436, 16.161], [7.872, 3.338, 17.871], [2.264, 3.945, 19.015], [2.98, 8.906, 19.512], [0.951, 6.603, 13.96], [8.065, 3.977, 16.155], [3.045, 7.271, 12.328], [4.177, 3.96, 16.01], [3.749, 6.953, 15.167], [3.863, 0.221, 18.646], [7.33, 7.425, 21.529], [2.561, 9.237, 14.108], [2.824, 5.553, 13.5], [0.184, 1.493, 19.046], [9.487, 6.852, 18.182], [7.816, 8.982, 17.122], [5.347, 9.399, 15.024], [0.15, 8.84, 16.501], [3.889, 1.257, 15.533], [8.272, 0.576, 20.632], [2.291, 2.838, 17.045], [7.403, 3.181, 21.388], [1.857, 3.698, 14.844], [5.853, 6.776, 20.571], [9.847, 4.618, 14.413], [3.106, 9.106, 16.968], [2.41, 2.729, 22.5], [6.09, 8.042, 22.682]]}, "structure_after_r2SCAN": {"cell_angstrom": [10.5, 10.5, 32.0], "elements": "O O O O Si O O Si O O O Si O O Si O O Si O O O O O O O O O O Si O Si O Si O O Si O Si O O O O Si O Si O O Si O O Si Si Si O O Si O O O O O Si Si O Si Si O Si Si Si O O O O O O O O O O Hf Hf Hf Hf Hf O Hf O O Hf Hf O O O O O O O O Hf O O O Hf Hf O Hf O O Hf Hf O Hf O O Hf O O O O O O Hf O O Hf Hf Hf O O Hf Hf Hf O Hf O O O O O O O O O W O O O Yb O W O O W Yb W W O O O O O O O Yb W O Yb Yb O O O O O O Yb O O O O O O O", "tags": "010000101011000010001100101101100111011101101010101010001111111000110110212121212221211122121222221122121221111222212111122112112111222211111221111111111111111111111111111111111111111", "positions_angstrom": [[1.927, 1.31, 7.852], [8.995, 6.603, 12.819], [3.949, 4.829, 6.081], [0.362, 1.265, 5.731], [1.901, 1.433, 6.219], [4.692, 8.739, 5.597], [6.873, 7.636, 14.024], [2.369, 4.428, 6.211], [0.777, 1.846, 12.476], [0.579, 6.617, 7.655], [0.27, 1.659, 14.906], [6.554, 7.01, 10.264], [9.398, 4.539, 7.432], [5.057, 4.369, 8.282], [8.849, 8.543, 6.277], [2.846, 0.21, 5.705], [9.36, 10.306, 11.463], [0.757, 1.27, 8.969], [10.086, 7.746, 5.556], [2.122, 8.178, 6.076], [7.928, 10.052, 14.229], [7.236, 5.002, 13.835], [7.41, 8.107, 5.644], [7.438, 3.297, 8.657], [5.613, 3.46, 10.666], [5.612, 6.641, 6.891], [5.263, 7.866, 9.726], [1.007, 9.095, 12.18], [5.364, 5.053, 6.851], [8.81, 2.69, 13.672], [4.458, 2.974, 11.708], [6.166, 9.104, 7.715], [8.04, 3.655, 7.18], [3.01, 2.674, 10.961], [9.936, 5.804, 9.481], [9.357, 7.396, 9.251], [9.86, 1.13, 8.164], [10.027, 6.271, 14.038], [4.98, 1.476, 12.108], [0.668, 2.662, 9.894], [2.357, 2.89, 5.658], [8.008, 7.692, 10.131], [7.377, 6.425, 13.078], [6.804, 4.389, 6.37], [1.455, 2.843, 11.315], [1.598, 4.3, 7.667], [3.461, 9.833, 11.749], [5.981, 8.136, 6.407], [6.008, 9.61, 12.393], [1.528, 5.65, 5.456], [4.922, 10.475, 11.521], [9.491, 1.085, 6.577], [6.229, 4.121, 9.36], [8.904, 10.156, 6.125], [3.611, 9.394, 7.903], [0.962, 7.053, 6.138], [4.392, 2.123, 17.75], [10.494, 8.308, 9.919], [6.399, 6.547, 11.814], [1.078, 0.105, 10.008], [6.797, 5.612, 9.514], [6.638, 9.223, 13.84], [2.548, 8.734, 12.491], [8.875, 8.168, 7.851], [4.966, 9.235, 8.794], [0.256, 5.11, 8.17], [0.362, 3.293, 17.517], [7.781, 3.655, 14.542], [3.306, 9.262, 6.304], [0.148, 9.58, 10.873], [5.155, 10.424, 9.897], [8.444, 2.309, 6.357], [2.555, 6.526, 26.484], [2.521, 0.19, 22.959], [2.551, 1.277, 26.487], [3.814, 0.412, 20.802], [6.053, 8.966, 26.543], [8.682, 1.65, 18.4], [4.3, 1.316, 24.533], [7.944, 5.635, 21.181], [9.553, 5.155, 25.013], [4.303, 2.57, 26.117], [0.804, 7.818, 26.115], [2.626, 4.07, 21.04], [7.802, 7.819, 26.114], [9.522, 2.639, 22.798], [0.874, 6.612, 22.386], [0.464, 2.815, 20.767], [7.802, 1.319, 24.532], [0.803, 2.568, 26.116], [0.749, 1.594, 22.482], [2.554, 8.967, 26.546], [0.843, 0.234, 20.941], [0.804, 4.04, 24.727], [0.799, 1.318, 24.531], [2.553, 3.718, 26.544], [9.552, 6.523, 26.485], [7.8, 6.569, 24.53], [4.172, 4.061, 12.827], [2.448, 9.439, 21.304], [6.051, 6.525, 26.485], [9.553, 3.714, 26.538], [0.781, 5.369, 20.714], [2.555, 10.405, 25.018], [7.779, 10.297, 18.822], [6.053, 1.276, 26.487], [6.053, 5.155, 25.014], [9.129, 7.8, 22.296], [9.912, 5.292, 22.881], [9.37, 4.098, 21.385], [4.199, 1.486, 22.398], [7.802, 9.292, 24.727], [6.053, 10.405, 25.017], [9.554, 8.963, 26.538], [6.054, 3.717, 26.542], [7.865, 1.437, 22.421], [4.301, 6.566, 24.528], [9.939, 9.704, 19.022], [5.79, 5.179, 22.83], [2.478, 5.377, 22.816], [9.16, 6.905, 15.331], [4.303, 4.04, 24.728], [4.302, 7.817, 26.115], [9.582, 0.064, 22.861], [4.007, 5.45, 20.801], [7.803, 2.57, 26.116], [9.667, 9.412, 21.106], [5.977, 4.56, 20.865], [4.303, 9.29, 24.728], [0.785, 8.141, 20.911], [0.609, 4.922, 18.657], [4.43, 6.66, 22.398], [9.554, 10.405, 25.015], [0.807, 9.291, 24.728], [2.553, 5.155, 25.015], [7.802, 4.041, 24.726], [1.572, 6.359, 17.837], [9.123, 4.171, 19.189], [6.038, 0.683, 22.792], [2.8, 7.869, 22.457], [5.938, 10.302, 18.736], [9.553, 1.273, 26.488], [0.802, 6.566, 24.53], [6.764, 2.097, 17.094], [9.266, 7.943, 16.818], [7.812, 8.591, 20.287], [6.576, 4.106, 18.819], [4.598, 3.063, 21.199], [1.364, 8.317, 18.412], [1.2, 4.163, 12.301], [0.464, 3.167, 13.964], [1.966, 0.985, 18.038], [6.453, 2.724, 14.701], [3.795, 8.717, 15.371], [9.438, 0.602, 13.344], [5.098, 2.427, 16.024], [7.908, 3.316, 17.898], [2.335, 3.876, 19.048], [3.008, 8.879, 19.522], [1.042, 6.639, 14.031], [8.16, 4.036, 16.188], [3.117, 7.266, 12.386], [4.233, 3.966, 15.946], [3.851, 6.981, 15.184], [3.928, 0.187, 18.665], [7.383, 7.376, 21.618], [2.615, 9.251, 14.122], [2.894, 5.559, 13.586], [0.254, 1.43, 19.053], [9.579, 6.889, 18.21], [7.875, 9.034, 17.148], [5.433, 9.438, 14.994], [0.242, 8.862, 16.545], [3.976, 1.268, 15.306], [8.331, 0.511, 20.706], [2.382, 2.833, 17.05], [7.456, 3.14, 21.409], [1.869, 3.774, 14.885], [5.884, 6.742, 20.644], [9.886, 4.672, 14.404], [3.188, 9.127, 16.987], [2.449, 2.668, 22.497], [6.112, 8.011, 22.752]]}, "run_times": ["melt and quench of 2 cells with the learned potential PET-MAD, 64 runs (183 atoms): 2,363 to 5,221 s each on 4 vCPUs (AMD EPYC, Intel Xeon).", "r²SCAN relaxation in VASP, 128 runs (183 atoms): 1,918 to 6,652 s each on 16 vCPUs (AMD EPYC, Intel Xeon).", "HSE06 single point in VASP, 4 runs (183 atoms): 1,917 to 3,871 s each on 16 vCPUs (AMD EPYC)."]}